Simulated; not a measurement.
{"formula": "RbInTe", "space_group": "Cmcm", "property": "optical response and colour of a metal", "method": {"name": "r²SCAN+rVV10", "program": "dft", "known_error": "In our tests on 21 metals, its reflectance near 633 nm missed the measured one by 4 percentage points in the median, but by 19 to 28 in copper, TiN and AuAl₂, and in an earlier test by 38 in VN."}, "notes": ["The spectrum is that of independent particles, without local fields or spin–orbit coupling. The free electrons' damping isn't calculated, but taken as 0.1 eV. The transitions between bands are smeared by 0.1 eV, and their lifetimes, which would smooth peaks and dips, are left out.", "A reflectance is a flat surface's at normal incidence, and the colour is that of its mirror reflection in daylight. They and ε are means over polarisations. The film is free-standing and has that mean ε, and the sunlight is AM1.5G. The sphere is far smaller than the wavelength, and a value for a range is a mean over photon energy. The dip is the lowest clear local minimum from 390 to 750 nm, and its place is only rough."], "caution": "Some of these results are doubtful; see the notes after them.", "values": {"unscreened_plasma_energy_of_free_electrons_eV": null, "polarisation_of_plasmon_and_onset": "none, as they are those of the mean ε", "lowest_plasmon_eV": null, "interband_onset_eV": null, "reflectance_percent": {"450 nm": 29, "550 nm": 22, "633 nm": 19, "650 nm": 21}, "permittivity_at_633_nm": {"ε1": 6.6, "ε2": 0.91}, "dip_in_reflectance": {"wavelength_nm": 610, "reflectance_percent": 19}, "interband_ε2": {"0.5 eV": 7.4, "0.75 eV": 5.8, "1 eV": 11, "1.25 eV": 3.2, "1.5 eV": 1.3, "2 eV": 0.95, "3 eV": 6.2, "5 eV": 5.9}, "colour_CIELAB": {"L*": 54, "a*": 0, "b*": -12, "C*": 12}, "sunlight_absorbed_by_an_opaque_piece_percent": 70, "daylight_through_a_10_nm_film_percent": 76, "width_of_hyperbolic_range_eV": 0.46, "absorption_of_a_small_sphere_in_water_um2_per_um3": {"400 to 700 nm": 6.1, "700 to 1350 nm": 8.5}, "mean_interband_ε2_from_800_to_2500_nm": 5.7}, "structure": {"cell": {"a": 4.456, "b": 19.05, "c": 5.453}, "sites": [["Rb", "4c", 0, 0.1737, 0.25], ["In", "4c", 0, 0.9717, 0.25], ["Te", "4c", 0, 0.3692, 0.25]], "relaxed_in": "r²SCAN+rVV10", "starting_structure": "a calculated one from the Open Quantum Materials Database"}, "ground_state": {"method": "r²SCAN+rVV10", "program": "dft", "energy_above_hull_meV_per_atom": 9, "magnetic_order": "none"}, "notes_on_the_results": {"notes": ["In this method it is a semimetal, whose few free carriers depend on how the Fermi level is smeared. Their plasma energy comes out about 0.6 eV (0.1 along a, 0.1 along b and 1.0 along c), which is too rough to count as a value, and the plasmon gets none either.", "Up to 8 eV, the mean ε₂ of the transitions between bands has local peaks of 11 at 1.0 eV and 12 at 4.1 eV. It is already over 1 at 0.3 eV, the lowest energy that is looked at, so no onset is given. But it falls under 1 higher up. Counting only energies below 5 eV, it stays there longest from 1.65 eV, and that stretch ends at 2.03 eV.", "At 633 nm, by axis, ε is 9.5 + 0.60i along a, 9.5 + 1.0i along b and 0.81 + 1.1i along c. Depending on the polarisation, it reflects 26% along a, 26% along b and 6% along c, a contrast of 20 points.", "Between 0.5 and 5 eV, a small sphere of it in water absorbs with its most prominent peak at 1.61 eV, where its cross-section for each volume is 22 μm² per μm³ and ε is −2.9 + 2.5i for the polarisation that absorbs most. By 5 eV that cross-section has risen further, to 70. The sphere's plasmon needs ε₁ near −3.5 and a small ε₂.", "From 1.20 eV to 1.66 eV the crystal is hyperbolic: ε₁ is negative for one polarisation and positive for another, and in both larger in size than ε₂. The loss matters least at 1.44 eV, where ε is 8.2 + 0.35i along a, 8.1 + 0.14i along b and −5.8 + 4.3i along c. Its lower end is set by the negative ε₁, and just beyond it ε is −13 + 13i along c. Its upper end is set by the negative ε₁, and just beyond it ε is −2.1 + 2.1i along c.", "The remaining notes are on the crystal's structure and ground state.", "The ground state's bands, in r²SCAN+rVV10, touch or overlap only slightly, and that functional can close a real gap."]}, "run_times": {"this_property": ["r²SCAN+rVV10 single point with independent-particle optics (6 atoms, 280 k-points, 140-point k-mesh for the optics, 100 bands, k·p interpolation between the k-points): 1.8 min on 4 vCPUs (Intel Xeon)."]}}